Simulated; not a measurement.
{"formula": "Cs2KV2F7", "space_group": "I4/mmm", "property": "effective masses", "method": {"name": "r²SCAN+U without spin–orbit coupling or phonons, as the bare bands' conductivity masses, averaged over each edge's carriers at 300 K", "program": "The DFT code and BoltzTraP2 26.3.1"}, "notes": ["A carrier's mass is the harmonic mean over directions.", "The distance to the next band is the least at one k-point, among the states within 0.1 eV of the edge.", "The moments are held in their order, which a real crystal may have lost at 300 K. Another order, even of nearly the same energy, can halve or double a heavy mass.", "Values are capped at 50 mₑ. A heavier mass is only rough, and the interpolation's noise can make it far too light.", "These masses can depend strongly on the U, and with the same U two codes differed by a quarter in one of our tests. Real carriers in such a crystal may hop as small polarons, which are left out.", "The remaining notes are on the crystal's structure and ground state.", "In our tests on five chlorides and bromides, the gap in r²SCAN with a U was up to 1.5 eV too narrow. We have tested no fluoride, whose gap may be several eV too narrow.", "r²SCAN+U can choose the wrong magnetic order, or give one to a crystal that really has none."], "caution": "Some of these results are doubtful; see the notes after them.", "structure": {"cell": {"a": 4.211, "c": 23.027}, "sites": [["Cs", "4e", 0, 0, 0.1843], ["K", "2a", 0, 0, 0], ["V", "4e", 0, 0, 0.4104], ["F", "2b", 0, 0, 0.5], ["F", "4e", 0, 0, 0.3197], ["F", "8g", 0, 0.5, 0.0869]], "relaxed_in": "r²SCAN+U (U = 1 eV on V)", "starting_structure": "a calculated one from the Alexandria database"}, "values": {"electron_mass_mₑ": 0.51, "electron_masses_by_direction_mₑ": {"in the ab plane": 0.5, "along c": 0.55}, "electron_density_of_states_mass_mₑ": 0.5, "effective_density_of_conduction_states_at_300_K_per_cm3": 9e+18, "distance_to_the_next_conduction_band_of_its_spin_eV": 0.12, "hole_mass_mₑ": "over 50", "hole_masses_by_direction_mₑ": {"in the ab plane": "over 50", "along c": "over 50"}, "hole_density_of_states_mass_mₑ": 42, "effective_density_of_valence_states_at_300_K_per_cm3": 6.8e+21, "distance_to_the_next_valence_band_of_its_spin_eV": 0.0}, "ground_state": {"method": "r²SCAN+U", "program": "dft", "energy_above_hull_meV_per_atom": 8, "magnetic_order": "antiferromagnetic"}, "notes_on_the_results": {"notes": ["Holes: 51 mₑ in the ab plane and 280 along c, with a harmonic mean of 70. Their density-of-states mass, with all bands and valleys, is 41.8 mₑ. Two bands of one spin meet at the edge, to within 5 meV.", "The magnetic cell is twice as large as the crystal's primitive cell. That folds the bands, so the next band can be the same one, brought from another wavevector.", "The remaining notes are on the crystal's structure and ground state.", "The lowest calculated mixture of competing phases rests on the fitted energy of V, with which that metal's compounds are usually off by 0.1 eV for each of its atoms, and seldom by over 0.3. Alloys and other metal-rich compounds of V are left out in r²SCAN+U, and one of them might lower the mixture."], "on_the_method": {"known_error": "We have no test on magnets or on bands as narrow as its holes', whose masses depend strongly on the functional and the U, and whose real carriers often hop as small polarons."}}, "run_times": {"this_property": ["r²SCAN+U single point with band energies, 6 runs (24 atoms, 100 k-points, spin-polarised): from 15 s (bands at 5 k-points) to 2.3 min (bands at 320 k-points) on 16 vCPUs (Intel Xeon), summing to 8.6 min.", "BoltzTraP2, band interpolation and Boltzmann transport (24 atoms, 16 bands, 258 irreducible k-points): 10 s on 4 vCPUs (Intel Xeon).", "Together these used 2.3 vCPU-hours."]}}